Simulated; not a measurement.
{"formula": "MgSi0.75Ge0.25N2", "space_group": "Pna2_1", "property": "random alloy", "of": {"alloy": "MgSi1-xGexN2", "x": 0.25}, "method": {"name": "r²SCAN on a special quasirandom cell of 128 atoms, at 0 K and without the entropy of mixing; the gap is HSE06's without spin–orbit coupling, self-consistent on one k-point, plus what a dense mesh adds in the end members, and with degenerate band edges averaged", "program": "The DFT code, and icet 4.0 for the arrangement", "known_error": "In our tests on crystals other than halides to which it gave 4 to 6 eV, HSE06 missed 14 measured band gaps by 0.4 eV on average, nearly always too narrow, and 28 edges of absorption by as much, either way; in 15 alloys, mostly of tetrahedral semiconductors, its bowing was 0.2 eV off on average."}, "notes": ["The distances are means over each shared site's 4 nearest atoms.", "The formation energy is relative to hcp Mg, diamond Si, diamond Ge and N₂ molecules.", "Coordinates of k are in the reciprocal axes of the conventional cell."], "structure": {"cell": {"a": 5.328, "b": 6.49, "c": 5.031}, "sites": [["Mg", "4a", 0.0848, 0.1229, 0], [{"Si": 0.75, "Ge": 0.25}, "4a", 0.071, 0.6256, 0.0111], ["N", "4a", 0.0512, 0.5982, 0.3613], ["N", "4a", 0.1072, 0.1527, 0.4185]], "relaxed_in": "r²SCAN", "starting_structure": "one between the relaxed MgSiN2 and MgGeN2, both begun in the structure of MgSiN2, which is a calculated one from the Materials Project"}, "values": {"band_gap_eV": 5.18, "band_gap_with_spin_orbit_eV": 5.18, "gap_type": "indirect", "valence_top_at": "zone-boundary point k = (0, 0.5, 0.5)", "conduction_bottom_at": "Γ", "least_direct_gap_eV": 5.53, "bowing_at_this_x_eV": 0.37, "end_members_gaps_in_this_structure_eV": {"MgSiN2": 5.53, "MgGeN2": 4.14}, "mixing_energy_meV_per_atom": 5.4, "interaction_parameter_eV_per_shared_site": 0.115, "formation_energy_eV_per_atom": -1.205, "density_g_per_cm3": 3.49, "volume_Å3_per_atom": 10.87, "volume_above_vegards_law_percent": 0.0, "mean_nearest_neighbour_distances_Å": {"Si–N": 1.75, "Ge–N": 1.85}}, "ground_state": {"method": "r²SCAN", "program": "dft", "energy_above_hull_meV_per_atom": 5}, "notes_on_the_results": {"notes": ["The bowing is of the gap from zone-boundary point k = (0, 0.5, 0.5) to Γ, which is 5.53 eV in MgSiN2 and 4.41 in MgGeN2.", "The structure is the supercell's average, in MgSiN2's symmetry, and the atoms lie up to 0.12 Å from its sites. A learned potential took the relaxation's first steps, and DFT finished it."]}, "run_times": {"this_property": ["r²SCAN single point, 2 runs (16 atoms): 9 s (72 k-points, spin-polarised) and 10 s (240 k-points) on 4 vCPUs (AMD EPYC).", "r²SCAN relaxation (16 atoms, 72 k-points, 5 steps): 9 s on 4 vCPUs (AMD EPYC).", "r²SCAN single point with band energies (16 atoms, 72 k-points, bands at 93 k-points): 6 s on 16 vCPUs (AMD EPYC).", "r²SCAN single point with band energies (16 atoms, 72 k-points, bands at 15 k-points): 9 s on 4 vCPUs (AMD EPYC).", "The learned potential PET-MAD, first guess at the structure, which DFT may not use (16 atoms): 10 s on 4 vCPUs (Intel Xeon).", "r²SCAN single point, 4 runs (16 atoms): from 16 s (64 k-points) to 29 s (48 k-points, spin-polarised) on 4 vCPUs, summing to 91 s.", "r²SCAN relaxation (16 atoms, 48 k-points, 5 steps): 17 s on 4 vCPUs (Intel Xeon).", "r²SCAN relaxation (128 atoms, 2×2×2 k-mesh, 4 steps): 45 s on 16 vCPUs (Intel Xeon).", "r²SCAN single point with band energies, 4 runs (16 atoms): from 7 s (8 k-points, bands at 2 k-points) to 38 s (54 k-points, bands at 63 k-points) on 4 vCPUs (Intel Xeon), summing to 67 s.", "r²SCAN single point with band energies (128 atoms, 1 k-point, bands at 2 k-points): 28 s on 16 vCPUs (Intel Xeon).", "The learned potential PET-MAD, relaxations of the shaken end members, with the choice of their supercell (128 atoms): 37 s on 4 vCPUs (Intel Xeon).", "HSE06 single point with band energies, 4 runs (16 atoms, bands at 2 k-points): from 19 s (36 k-points) to 41 s (8 k-points) on 16 vCPUs (Intel Xeon), summing to 1.8 min.", "icet and the learned potential PET-MAD, search for a special quasirandom structure, and its relaxation to start DFT from (128 atoms): 51 s on 4 vCPUs (Intel Xeon).", "r²SCAN+SOC single point with band energies, 2 runs (16 atoms, 8 k-points, bands at 2 k-points): 15 to 21 s each on 4 vCPUs (Intel Xeon).", "HSE06 single point with unfolded bands (128 atoms, 1 k-point, bands at 2 k-points): 18 min on 16 vCPUs (Intel Xeon).", "Together these used 6.0 vCPU-hours.", "Its runs, timed or not, include those on its pure end members."]}}